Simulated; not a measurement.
{"formula": "CrPaTe4", "space_group": "C2/m", "property": "effective masses", "method": {"name": "r²SCAN+rVV10 without spin–orbit coupling or phonons, as the bare bands' conductivity masses, averaged over each edge's carriers at 300 K", "program": "The DFT code and BoltzTraP2 26.3.1"}, "notes": ["The layers lie in the bc plane.", "A carrier's mass is the harmonic mean over directions.", "The distance to the next band is the least at one k-point, among the states within 0.1 eV of the edge.", "The moments are held in their order, which a real crystal may have lost at 300 K. Another order, even of nearly the same energy, can halve or double a heavy mass.", "Values are capped at 50 mₑ. A heavier mass is only rough, and the interpolation's noise can make it far too light.", "In reality an actinide's 5f bands are much changed by spin–orbit coupling and by correlation, which are left out, so the figures for any edge that is made of them are only a rough guide.", "The remaining notes are on the crystal's structure and ground state.", "Few compounds of Pa have been made, so a missing competing phase is likelier than usual.", "Without a U, the gap in r²SCAN+rVV10 of a compound with moments on an open d shell can be several times too narrow.", "With spin–orbit coupling a gap in r²SCAN+rVV10 is usually too narrow, so it needn't be nearer the real one than the gap without.", "r²SCAN+rVV10 can choose the wrong magnetic order, or give one to a crystal that really has none."], "caution": "Some of these results are doubtful; see the notes after them.", "values": {"electron_mass_mₑ": 13, "electron_masses_by_direction_mₑ": {"along b": 7.1, "along c": 13, "normal to the bc plane": "over 50"}, "electron_mass_within_layers_mₑ": 9.2, "electron_density_of_states_mass_mₑ": 14, "effective_density_of_conduction_states_at_300_K_per_cm3": 1.3e+21, "distance_to_the_next_conduction_band_of_its_spin_eV": 0.0, "hole_mass_mₑ": 1.2, "hole_masses_by_direction_mₑ": {"at 20° from the normal to the bc plane": 0.85, "along b": 1.4, "at 20° from c": 1.9}, "hole_mass_within_layers_mₑ": 1.5, "hole_density_of_states_mass_mₑ": 2.0, "effective_density_of_valence_states_at_300_K_per_cm3": 6.8e+19, "distance_to_the_next_valence_band_of_its_spin_eV": 0.04}, "structure": {"cell": {"a": 15.298, "b": 4.167, "c": 6.826, "beta": 117.19}, "sites": [["Cr", "2a", 0, 0, 0], ["Pa", "2d", 0, 0.5, 0.5], ["Te", "4i", 0.1303, 0, 0.8151], ["Te", "4i", 0.3788, 0, 0.7353]], "relaxed_in": "r²SCAN+rVV10", "starting_structure": "a calculated one from the Alexandria database"}, "ground_state": {"method": "r²SCAN+rVV10", "program": "dft", "energy_above_hull_meV_per_atom": 53, "magnetic_order": "antiferromagnetic"}, "notes_on_the_results": {"notes": ["Electrons: 7.09 mₑ along b, 13.1 along c and 110 normal to the bc plane, with a harmonic mean of 13.3. Within the layers the mass runs from 7.09 mₑ along b to 13.1 along c, with a harmonic mean of 9.19. Their density-of-states mass, with all bands and valleys, is 14.1 mₑ. At the edge's own wavevector, the next band of its spin lies 0.06 eV higher. Among the states within 0.1 eV of the edge, that vertical distance falls to zero.", "HSE06 puts a band edge in another valley, so the masses may differ from these.", "The magnetic cell is twice as large as the crystal's primitive cell. That folds the bands, so the next band can be the same one, brought from another wavevector.", "The interpolation failed our checks on a uniform k-mesh of 160 points, so these masses are from one of 432, with any finer points near the band edges."], "on_the_method": {"known_error": "We have no test on magnets or on bands as narrow as its electrons', whose masses depend strongly on the functional, and whose real carriers often hop as small polarons."}}, "run_times": {"this_property": ["r²SCAN+rVV10 single point with band energies, 17 runs (12 atoms, 120 k-points, spin-polarised): from 19 s (bands at 51 k-points) to 2.2 min (bands at 320 k-points) on 16 vCPUs, summing to 19 min.", "BoltzTraP2, band interpolation and Boltzmann transport (12 atoms, 30 bands, 669 irreducible k-points): 47 s on 4 vCPUs (AMD EPYC).", "BoltzTraP2, band interpolation and Boltzmann transport (12 atoms, 30 bands, 2,293 irreducible k-points): 2.6 min on 32 vCPUs (AMD EPYC).", "Together these used 6.5 vCPU-hours."]}}